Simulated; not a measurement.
{"material": "amorphous SiO₂/largely crystalline HfO₂ with an oxide layer of Sc", "family": "dipole layers between amorphous silica and largely crystalline hafnia", "design": {"dopant": "Sc", "codopant": null, "share": 50}, "added_cations_1e14_per_cm2": {"Sc": 7.26}, "method": "Learned potentials made this structure. NEP89 quenched the two films, and PET-MAD relaxed them, and then, with every mass set to 25 u, melted the middle of the stack at 5000 K, held it at 3200 K for 4.5 ps, cooled it to 1400 K in 9 ps and then to 100 K, and relaxed it. r²SCAN at 500 eV (PAW, Γ point, dipole correction) then relaxed it for up to 12 steps, towards 0.12 eV/Å. Atoms tagged 0 stayed where the potentials put them, and those tagged 2 moved as one body. The undoped stacks' and crystalline oxides' values were calculated beforehand in the DFT code, with the same PAW files. A threshold shift is the vacuum step of a blank, which is the same stack with a layer of HfO₂, less this stack's.", "check_against_measurements": "This method missed its check: for six elements, differences between mean shifts were 0.32 V off, where 0.25 was allowed and predicting no change gives 0.44. That supports a large change's direction, and not its size. The other quantities are unchecked. Measured with Sc alone, in other stacks: −0.05 V for a whole film of its oxide, with fixed charge taken out (Adachi et al., ECS Transactions 11(4), 157, 2007).", "limits": "There is no silicon channel, gate metal or fixed charge, and the layer was put at the interface by hand. The potentials have no explicit long-range electrostatics. PET-MAD's energies favour large dipoles more than r²SCAN's do, so it probably exaggerates differences between layers. The slab's free faces can set its gap. The melt's height is fixed by an assumed volume for each oxide, which the added thickness mostly repeats.", "note": "This is one small glass. Its step scatters from glass to glass by 0.6 to 1.2 V, depending on the layer, so only the mean of many is a prediction. A state's shares are as the DFT code divides it among the atoms, and another division would give other shares.", "zero_of_the_shifts": "The blank only adds HfO₂ to HfO₂, which should shift nothing, yet its vacuum step lies 0.26 ± 0.05 V from that of the stack with no layer, for an unknown cause. So the zero of these shifts is unsure by about that much, and those from the blank were mostly more negative than the measured ones. This layer's mean shift is negative from the blank and positive from the stack with no layer, so the calculation doesn't show which way it moves a threshold.", "threshold_shift_of_all_cells_V": {"mean": -0.062, "standard_error": 0.065, "cells": 127, "mean_from_the_stack_with_no_layer": 0.209}, "r2SCAN": {"vacuum_step_hafnia_less_silica_eV": -1.312, "slab_gap_eV": 4.229, "highest_filled_state_shares": {"O": 0.94, "Si": 0.01, "Hf": 0.02, "Sc": 0.03}, "lowest_empty_state_shares": {"O": 0.26, "Si": 0.0, "Hf": 0.13, "Sc": 0.6}, "threshold_shift_V": -0.116, "largest_force_left_eV_per_angstrom": 0.089, "dopants": {"Sc": {"effective_coordination_number": 4.82, "oxygen_bond_angstrom": 2.087, "share_of_its_oxygens_on_Si": 0.42, "share_of_its_oxygens_on_Hf": 0.68}}, "Si_O_Si_bridges": 41, "oxygens_on_one_Si": 14, "O_O_bonds": 0}, "structure_from_the_learned_potentials": {"cell_angstrom": [10.5, 10.5, 29.0], "elements": "O Si Si Si O O O Si O O O Si Si O Si O Si Si Si O Si O O Si O O O Si Si O O O O O Si O O Si O O Si O O O O Si O O Si O O O O Si O Si O O O Si Si O O Si O O O O O O O O O O O O O O O Hf O O O Hf O O O Hf O O Hf O Hf O O O O Hf O O O Hf O O Hf O O Hf Hf Hf O O O Hf O Hf O O O O O Hf Hf Hf Hf O O O Hf Hf O O Hf O O O Hf Hf Hf O Hf O O O O O Sc Sc O O O Sc O O Sc Sc O Sc O O O Sc Sc O", "tags": "00111100000110111001000110100110001110100111110011010100111110001101111012212111111212121221211121122221122121122121221212122111122212221121222111111111111111111111", "positions_angstrom": [[3.377, 3.662, 6.001], [4.443, 4.417, 6.985], [7.017, 6.396, 9.152], [3.245, 10.253, 12.452], [7.483, 10.082, 14.593], [3.724, 8.418, 10.519], [4.053, 10.207, 8.45], [3.452, 9.07, 7.447], [10.32, 10.194, 5.815], [0.429, 7.787, 7.098], [9.6, 4.135, 7.313], [8.969, 0.106, 14.938], [4.618, 9.805, 9.985], [0.727, 4.237, 5.358], [7.26, 5.144, 13.286], [5.954, 7.667, 11.635], [2.098, 8.17, 11.049], [1.226, 7.245, 8.447], [0.24, 4.218, 8.431], [3.005, 4.166, 13.485], [5.361, 7.169, 6.93], [0.87, 9.965, 8.27], [9.397, 2.346, 5.324], [7.545, 7.64, 11.597], [0.876, 1.222, 10.031], [4.699, 8.564, 6.543], [7.296, 1.23, 11.568], [9.644, 3.925, 5.726], [10.428, 0.563, 8.945], [9.118, 10.108, 16.502], [8.967, 0.149, 9.673], [4.219, 6.012, 6.863], [7.773, 5.666, 7.957], [6.551, 6.678, 5.938], [3.597, 3.463, 12.194], [5.689, 5.551, 13.625], [0.045, 3.656, 9.954], [0.819, 9.331, 6.77], [4.956, 2.583, 12.53], [2.749, 7.837, 8.285], [1.814, 3.294, 6.204], [5.806, 2.799, 10.144], [2.773, 0.9, 13.435], [3.971, 9.053, 13.32], [4.894, 4.978, 16.208], [4.94, 6.021, 15.025], [6.019, 4.172, 6.593], [0.948, 5.666, 8.543], [7.672, 10.387, 10.675], [6.259, 9.926, 9.917], [9.992, 1.498, 7.692], [8.103, 9.169, 11.683], [1.41, 1.772, 5.794], [5.008, 4.179, 9.854], [2.364, 9.515, 6.319], [7.235, 5.285, 6.448], [3.539, 6.636, 14.432], [4.148, 4.658, 11.164], [0.952, 7.832, 9.956], [0.875, 2.571, 10.91], [6.353, 2.556, 11.665], [4.112, 3.984, 8.51], [5.928, 7.349, 8.458], [10.37, 1.303, 6.11], [0.133, 2.272, 12.322], [2.438, 2.84, 11.228], [1.483, 3.366, 7.802], [8.052, 7.122, 10.121], [1.852, 9.583, 11.818], [8.138, 4.587, 14.478], [6.154, 5.287, 9.892], [8.346, 4.826, 5.331], [0.347, 9.637, 18.508], [3.431, 5.378, 21.858], [10.43, 0.128, 21.855], [5.248, 9.185, 19.714], [6.93, 7.906, 21.668], [1.848, 4.023, 19.071], [0.604, 3.858, 14.823], [3.541, 7.89, 19.526], [5.244, 6.664, 19.97], [1.636, 1.56, 20.027], [7.276, 3.83, 12.219], [10.431, 3.904, 23.244], [3.138, 9.521, 18.503], [8.679, 2.611, 23.615], [10.364, 1.647, 18.006], [1.68, 1.241, 22.138], [8.631, 9.245, 19.848], [5.18, 7.863, 23.624], [3.431, 3.903, 23.241], [7.064, 4.233, 17.964], [5.182, 1.24, 22.138], [8.641, 7.578, 15.746], [1.644, 7.046, 19.917], [7.963, 6.486, 12.667], [3.429, 2.652, 21.655], [7.097, 8.729, 16.018], [5.148, 1.478, 20.012], [1.684, 5.051, 23.675], [3.43, 0.125, 21.852], [8.68, 6.496, 22.155], [1.68, 2.61, 23.609], [8.776, 4.048, 19.771], [10.314, 8.114, 19.61], [8.681, 10.307, 23.672], [10.431, 5.38, 21.862], [5.337, 5.458, 18.117], [10.429, 9.16, 23.251], [1.741, 0.244, 17.532], [6.963, 6.761, 17.984], [5.18, 2.61, 23.61], [10.423, 2.656, 21.657], [8.651, 5.444, 18.328], [5.181, 5.05, 23.674], [6.953, 8.1, 19.558], [10.421, 7.907, 21.669], [8.678, 7.864, 23.63], [3.464, 6.506, 18.005], [6.929, 2.654, 21.655], [4.96, 3.928, 19.322], [8.68, 1.244, 22.141], [6.939, 2.791, 19.474], [5.183, 6.492, 22.152], [6.932, 3.903, 23.243], [4.988, 9.839, 16.37], [1.312, 1.411, 15.893], [0.113, 5.28, 12.766], [5.147, 0.12, 18.249], [3.43, 9.159, 23.247], [6.932, 5.379, 21.86], [1.682, 10.306, 23.669], [0.016, 2.933, 19.516], [5.179, 10.306, 23.67], [1.678, 7.864, 23.622], [8.682, 5.052, 23.676], [1.577, 5.484, 13.989], [3.347, 2.662, 19.525], [6.931, 9.158, 23.25], [10.254, 4.327, 17.65], [1.681, 6.493, 22.152], [6.931, 0.126, 21.855], [3.428, 7.904, 21.667], [8.681, 1.562, 20.019], [8.674, 6.7, 19.997], [4.155, 0.286, 11.195], [4.312, 7.106, 12.419], [10.366, 2.728, 16.259], [9.307, 1.718, 14.763], [5.589, 7.454, 15.477], [1.156, 6.445, 15.779], [9.651, 3.745, 13.419], [10.249, 9.855, 14.247], [1.91, 9.265, 16.11], [10.476, 8.151, 16.006], [3.715, 8.752, 15.353], [3.474, 1.471, 17.913], [8.712, 0.222, 18.439], [10.262, 6.957, 17.941], [6.876, 1.378, 18.09], [7.011, 9.39, 17.93], [0.906, 1.014, 13.95], [1.458, 5.758, 17.805], [2.313, 6.953, 12.092]]}, "structure_after_r2SCAN": {"cell_angstrom": [10.5, 10.5, 29.0], "elements": "O Si Si Si O O O Si O O O Si Si O Si O Si Si Si O Si O O Si O O O Si Si O O O O O Si O O Si O O Si O O O O Si O O Si O O O O Si O Si O O O Si Si O O Si O O O O O O O O O O O O O O O Hf O O O Hf O O O Hf O O Hf O Hf O O O O Hf O O O Hf O O Hf O O Hf Hf Hf O O O Hf O Hf O O O O O Hf Hf Hf Hf O O O Hf Hf O O Hf O O O Hf Hf Hf O Hf O O O O O Sc Sc O O O Sc O O Sc Sc O Sc O O O Sc Sc O", "tags": "00111100000110111001000110100110001110100111110011010100111110001101111012212111111212121221211121122221122121122121221212122111122212221121222111111111111111111111", "positions_angstrom": [[3.377, 3.662, 6.001], [4.443, 4.417, 6.985], [7.022, 6.405, 9.148], [3.218, 10.326, 12.429], [7.436, 10.285, 14.507], [3.722, 8.46, 10.514], [4.053, 10.207, 8.45], [3.452, 9.07, 7.447], [10.32, 10.194, 5.815], [0.429, 7.787, 7.098], [9.6, 4.135, 7.313], [8.914, 0.32, 14.875], [4.619, 9.841, 9.983], [0.727, 4.237, 5.358], [7.225, 5.212, 13.283], [5.948, 7.736, 11.598], [2.095, 8.215, 11.035], [1.226, 7.245, 8.447], [0.24, 4.218, 8.431], [2.981, 4.285, 13.454], [5.361, 7.169, 6.93], [0.87, 9.965, 8.27], [9.397, 2.346, 5.324], [7.537, 7.689, 11.566], [0.87, 1.242, 10.034], [4.699, 8.564, 6.543], [7.286, 1.279, 11.574], [9.644, 3.925, 5.726], [10.428, 0.563, 8.945], [9.013, 10.373, 16.451], [8.963, 0.177, 9.675], [4.219, 6.012, 6.863], [7.773, 5.666, 7.957], [6.551, 6.678, 5.938], [3.577, 3.538, 12.188], [5.671, 5.665, 13.635], [0.028, 3.668, 9.95], [0.819, 9.331, 6.77], [4.928, 2.649, 12.542], [2.749, 7.837, 8.285], [1.814, 3.294, 6.204], [5.792, 2.823, 10.159], [2.749, 0.993, 13.39], [3.954, 9.147, 13.313], [4.885, 5.144, 16.219], [4.948, 6.181, 15.032], [6.019, 4.172, 6.593], [0.948, 5.666, 8.543], [7.665, 10.437, 10.676], [6.257, 9.981, 9.913], [9.992, 1.498, 7.692], [8.101, 9.214, 11.674], [1.41, 1.772, 5.794], [5.005, 4.204, 9.852], [2.364, 9.515, 6.319], [7.235, 5.285, 6.448], [3.534, 6.765, 14.45], [4.141, 4.708, 11.145], [0.952, 7.846, 9.95], [0.875, 2.601, 10.898], [6.33, 2.597, 11.682], [4.112, 3.984, 8.51], [5.928, 7.349, 8.458], [10.37, 1.303, 6.11], [0.136, 2.365, 12.32], [2.434, 2.892, 11.217], [1.483, 3.366, 7.802], [8.052, 7.158, 10.099], [1.843, 9.63, 11.794], [8.133, 4.692, 14.468], [6.169, 5.293, 9.892], [8.346, 4.826, 5.331], [0.281, 9.798, 18.387], [3.397, 5.62, 21.83], [10.396, 0.369, 21.827], [5.211, 9.406, 19.673], [6.896, 8.147, 21.64], [1.826, 4.239, 19.028], [0.583, 4.038, 14.798], [3.505, 8.112, 19.496], [5.208, 6.893, 19.945], [1.602, 1.784, 19.996], [7.234, 3.883, 12.24], [10.397, 4.146, 23.216], [3.082, 9.746, 18.494], [8.645, 2.852, 23.587], [10.334, 1.85, 17.981], [1.646, 1.483, 22.11], [8.608, 9.466, 19.819], [5.146, 8.105, 23.596], [3.397, 4.144, 23.213], [7.03, 4.445, 17.97], [5.148, 1.482, 22.11], [8.608, 7.819, 15.743], [1.609, 7.271, 19.885], [7.941, 6.521, 12.62], [3.395, 2.893, 21.627], [7.058, 8.973, 15.979], [5.111, 1.695, 19.983], [1.65, 5.292, 23.647], [3.396, 0.366, 21.824], [8.646, 6.738, 22.127], [1.646, 2.852, 23.581], [8.758, 4.28, 19.76], [10.279, 8.321, 19.574], [8.647, 10.549, 23.644], [10.397, 5.622, 21.834], [5.313, 5.681, 18.115], [10.395, 9.402, 23.223], [1.703, 0.47, 17.508], [6.933, 6.971, 17.968], [5.146, 2.851, 23.582], [10.389, 2.897, 21.629], [8.623, 5.651, 18.312], [5.147, 5.291, 23.646], [6.924, 8.326, 19.526], [10.387, 8.149, 21.641], [8.644, 8.106, 23.602], [3.44, 6.751, 17.96], [6.895, 2.895, 21.628], [4.923, 4.152, 19.313], [8.646, 1.485, 22.113], [6.897, 3.003, 19.45], [5.149, 6.734, 22.124], [6.898, 4.144, 23.215], [4.948, 9.994, 16.353], [1.281, 1.633, 15.881], [0.136, 5.419, 12.724], [5.106, 0.334, 18.214], [3.396, 9.4, 23.219], [6.898, 5.62, 21.832], [1.648, 10.547, 23.641], [-0.014, 3.151, 19.481], [5.145, 10.547, 23.642], [1.644, 8.106, 23.594], [8.648, 5.293, 23.648], [1.576, 5.631, 13.967], [3.32, 2.881, 19.498], [6.897, 9.4, 23.222], [10.216, 4.523, 17.624], [1.647, 6.735, 22.124], [6.897, 0.367, 21.827], [3.394, 8.145, 21.639], [8.649, 1.788, 19.982], [8.648, 6.928, 19.97], [4.142, 0.338, 11.174], [4.314, 7.208, 12.426], [10.304, 2.927, 16.228], [9.287, 1.919, 14.703], [5.598, 7.618, 15.447], [1.138, 6.66, 15.753], [9.653, 3.894, 13.36], [10.209, 10.044, 14.24], [1.89, 9.499, 16.071], [10.446, 8.371, 16.019], [3.668, 8.887, 15.354], [3.445, 1.69, 17.884], [8.672, 0.434, 18.409], [10.227, 7.147, 17.917], [6.828, 1.6, 18.067], [6.982, 9.609, 17.907], [0.902, 1.17, 13.96], [1.43, 5.97, 17.76], [2.319, 7.02, 12.102]]}, "run_times": ["melt and quench of 2 cells with the learned potential PET-MAD, 64 runs (164 atoms): 3,988 to 5,623 s each on 4 vCPUs (AMD EPYC).", "r²SCAN relaxation, 127 runs (164 atoms): 100 to 1,087 s each on 16 vCPUs (AMD EPYC, Intel Xeon).", "HSE06 single point, 4 runs (164 atoms): 388 to 533 s each on 16 vCPUs (AMD EPYC)."]}